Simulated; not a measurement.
{"formula": "Li2Co(CO3)2·4H2O", "space_group": "C2/c", "property": "electric field gradients and quadrupole couplings", "method": {"name": "r²SCAN+U+rVV10 (U = 2.3 eV on Co)", "program": "dft", "known_error": "In our tests on 74 crystals, none a known magnet or with a U, 83 quadrupole couplings lay typically 10% from the measured ones, but small ones can be far off, and in four salts with nearly degenerate d orbitals Fe's Mössbauer splittings were mostly 1.6 to 3 times too large."}, "notes": ["The gradients are for atoms at rest. Vzz is the tensor's principal value of largest size. A coupling is the size of eQVzz/h, for the isotope's tabulated quadrupole moment Q (Stone, IAEA, INDC(NDS)-0833, 2021). A site's number counts its element's sites in the structure's order.", "The gradients are those of the magnetic state, whose order, uneven filling of the orbitals or slight distortion can give a site a gradient or an asymmetry that the structure's symmetry forbids. Where it makes a site's atoms differ, the largest is given. An NQR line leaves out the hyperfine field of that order, which would split it.", "Our tests had no ²H. Where water or a CH₃, NH₃ or NH₄ group turns, a measured coupling is an average, and can be far smaller.", "The remaining notes are on the crystal's structure and ground state.", "In our tests on oxides, the gap in r²SCAN with a U missed measured ones by 0.5 eV on average, and was about as often too wide as too narrow.", "r²SCAN+U+rVV10 can choose the wrong magnetic order, or give one to a crystal that really has none."], "caution": "Some of these results are doubtful; see the notes after them.", "values": {"sites": {"Li": {"Vzz_1e21_V_per_m2": 0.084, "asymmetry": 0.5, "isotope": "7Li", "quadrupole_coupling_size_MHz": 0.082, "highest_NQR_line_MHz": 0.042}, "Co": {"Vzz_1e21_V_per_m2": -7.04, "asymmetry": 0.52, "Vzz_axis": "at 42° to its shortest bond (to O)", "isotope": "59Co", "quadrupole_coupling_size_MHz": 71.5, "highest_NQR_line_MHz": 14.9}, "H1": {"Vzz_1e21_V_per_m2": 3.54, "asymmetry": 0.12, "isotope": "2H", "quadrupole_coupling_size_MHz": 0.244, "highest_NQR_line_MHz": 0.19}, "H2": {"Vzz_1e21_V_per_m2": 3.21, "asymmetry": 0.14, "isotope": "2H", "quadrupole_coupling_size_MHz": 0.222, "highest_NQR_line_MHz": 0.174}, "H3": {"Vzz_1e21_V_per_m2": 3.3, "asymmetry": 0.11, "isotope": "2H", "quadrupole_coupling_size_MHz": 0.228, "highest_NQR_line_MHz": 0.177}, "H4": {"Vzz_1e21_V_per_m2": 3.54, "asymmetry": 0.11, "isotope": "2H", "quadrupole_coupling_size_MHz": 0.245, "highest_NQR_line_MHz": 0.191}, "C": {"Vzz_1e21_V_per_m2": 2.85, "asymmetry": 0.22}, "O1": {"Vzz_1e21_V_per_m2": -12.7, "asymmetry": 0.81, "isotope": "17O", "quadrupole_coupling_size_MHz": 7.89, "highest_NQR_line_MHz": 2.15}, "O2": {"Vzz_1e21_V_per_m2": 11.6, "asymmetry": 0.42, "isotope": "17O", "quadrupole_coupling_size_MHz": 7.15, "highest_NQR_line_MHz": 2.08}, "O3": {"Vzz_1e21_V_per_m2": 12.2, "asymmetry": 0.54, "isotope": "17O", "quadrupole_coupling_size_MHz": 7.58, "highest_NQR_line_MHz": 2.16}, "O4": {"Vzz_1e21_V_per_m2": -13.0, "asymmetry": 0.86, "isotope": "17O", "quadrupole_coupling_size_MHz": 8.02, "highest_NQR_line_MHz": 2.17}, "O5": {"Vzz_1e21_V_per_m2": 10.8, "asymmetry": 0.92, "isotope": "17O", "quadrupole_coupling_size_MHz": 6.69, "highest_NQR_line_MHz": 1.79}}}, "structure": {"cell": {"a": 8.457, "b": 6.553, "c": 14.097, "beta": 103.74}, "sites": [["Li", "8f", 0.0752, 0.1722, 0.4568], ["Co", "4e", 0, 0.447, 0.25], ["H", "8f", 0.0588, 0.1848, 0.8874], ["H", "8f", 0.1267, 0.1661, 0.6319], ["H", "8f", 0.1603, 0.4693, 0.0509], ["H", "8f", 0.1938, 0.4597, 0.9459], ["C", "8f", 0.2146, 0.2332, 0.2021], ["O", "8f", 0.0257, 0.1165, 0.5876], ["O", "8f", 0.0991, 0.3271, 0.1401], ["O", "8f", 0.1668, 0.3478, 0.8273], ["O", "8f", 0.2, 0.451, 0.5022], ["O", "8f", 0.2055, 0.229, 0.2908]], "relaxed_in": "r²SCAN+U+rVV10 (U = 2.3 eV on Co)", "starting_structure": "a calculated one from the Materials Project"}, "ground_state": {"method": "r²SCAN+U+rVV10", "program": "dft", "energy_above_hull_meV_per_atom": 9, "magnetic_order": "antiferromagnetic"}, "notes_on_the_results": {"notes": ["By Löwdin's projections, Co's d orbitals hold 7.24 electrons, and dxy + dx²−y² − (dxz + dyz)/2 − dz² is −0.25, with z along the axis of Vzz. These counts move charge from anions to cations, so they compare only between sites with like neighbours, and to about 0.03 electron. A positive imbalance makes Vzz more positive, but uneven p orbitals, which aren't counted, often outweigh it.", "Where the asymmetry is near 1, Vzz's sign and axis say little.", "The remaining notes are on the crystal's structure and ground state.", "The electrons with a U may settle in several states, and this is the lowest that a search found in this cell."]}, "run_times": {"this_property": ["r²SCAN+U+rVV10 single point with electric field gradients (92 atoms, 60 k-points, spin-polarised): 1.7 min on 16 vCPUs (Intel Xeon).", "r²SCAN+U+rVV10 single point (92 atoms, 60 k-points, spin-polarised): 2.2 min on 16 vCPUs (Intel Xeon).", "Together these used 63 vCPU-minutes."]}}